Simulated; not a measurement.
{"formula": "ScBeB4", "space_group": "Pbam", "property": "orbital make-up of the electronic states", "method": {"name": "r²SCAN, with Löwdin's projections of the states", "program": "our DFT code", "known_error": "In our tests on 61 crystals, our DFT code and VASP agreed within 0.05 eV on a centre and 1 point on a share nine times in ten, but another choice of orbitals often changes a share by 10 to 60% of itself, and typically moves a centre by 0.1 eV, or by 0.3 for an early metal's d and 0.7 for a metal's p."}, "notes": ["Our DFT code projects the states on free atoms' orbitals, made orthogonal by Löwdin's method, and our own script averages over energy, so counts and shares are approximate.", "A shell's centre is the mean energy of the middle 80% of its filled states, over all its element's atoms, and its marks are the means around their 10% and 90% points. Its count includes its share of the bonds, so a formally empty shell has one too.", "Energies are from the Fermi level, and states are counted down to −17 eV. A shell may have gaps between its marks, so its centre is a mean and needn't be a level. Weight in a distant band can pull a mark far out, and the centre too.", "Densities of states are of both spins, and are converged to about 5%, except beside narrow peaks and in dips. Those at the Fermi level are averaged over about 0.1 eV, so beside a steep edge they take in its tail.", "The rest of the states lies in shells that aren't named, such as most elements' outer s, or in no orbital, as between the atoms. Most metals' empty p shells aren't projected on, so their neighbours' counts and shares take in part of that weight.", "The d shell of Sc is wide enough to take in part of the neighbours' states, so its weight in the filled states and at the Fermi level can be too high."], "values": {"filled_shells": {"Sc 3d": {"electrons_per_atom": 1.8, "centre_eV": -3.59, "lower_mark_eV": -8.8, "upper_mark_eV": -0.7}, "B 2p": {"electrons_per_atom": 2.5, "centre_eV": -4.62, "lower_mark_eV": -9.7, "upper_mark_eV": -1.4}}, "states_at_the_fermi_level_per_eV_per_atom": 0.1, "mean_states_per_eV_per_atom_in_ranges_from_the_fermi_level": {"−1.5 to 0 eV": 0.19, "−0.3 to 0 eV": 0.1, "0 to 0.3 eV": 0.097, "0 to 1.5 eV": 0.14}, "shares_at_the_fermi_level_percent": {"B 2p": 48, "Sc 3d": 40, "the rest": 12}, "states_at_the_fermi_level_per_eV_per_atom_of_its_element": {"Sc 3d": 0.24, "B 2p": 0.072}}, "structure": {"cell": {"a": 5.736, "b": 11.094, "c": 3.197}, "sites": [["Sc", "4g", 0.1271, 0.1509, 0], ["Be", "4g", 0.1332, 0.4137, 0], ["B", "4h", 0.0244, 0.6933, 0.5], ["B", "4h", 0.1135, 0.5473, 0.5], ["B", "4h", 0.1345, 0.9683, 0.5], ["B", "4h", 0.2119, 0.814, 0.5]], "relaxed_in": "r²SCAN", "starting_structure": "a calculated one from the Open Quantum Materials Database"}, "ground_state": {"method": "r²SCAN", "program": "our DFT code", "energy_above_hull_meV_per_atom": 0, "magnetic_order": "none"}, "notes_on_the_results": {"notes": ["Within 1.5 eV of the Fermi level the density of states, per eV and atom and averaged over about 0.1 eV, is highest (0.29) at −1.30 eV. Within 1.5 eV of the Fermi level it is lowest (0.096) at +0.15 eV."]}, "run_times": {"this_property": ["Our DFT code, r²SCAN single point with density of states (24 atoms, 264 k-points, 1,512-point k-mesh for the density of states): 58 s on 16 vCPUs (Intel Xeon)."]}}